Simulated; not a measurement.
{"formula": "KZn(BH4)Cl2", "space_group": "P2_1/m", "property": "Bader charges", "method": {"name": "r²SCAN, with Bader's analysis of the density", "program": "our DFT code", "known_error": "In our tests on over 100 crystals, our DFT code's and VASP's mean charges of an element differed by 0.01 e in the median, and by about 0.3 e at most, in perchlorates, where our DFT code's match a calculation with all the electrons."}, "notes": ["A Bader charge is not an oxidation state: in a salt it's usually smaller, and in an alloy it also counts how the atoms share the space.", "Our own script averages the atoms' charges, and gives any maximum of the density on a bond between two like atoms of a non-metal or metalloid to those atoms.", "The remaining notes are on the crystal's structure and ground state.", "The gap in r²SCAN is typically 20 to 30% too narrow, by our tests."], "values": {"mean_charges_e": {"K": 0.89, "Zn": 1.14, "B": 1.78, "H": -0.6, "Cl": -0.7}, "mean_basin_volumes_Å3": {"K": 22.5, "Zn": 12.4, "B": 4.1, "H": 11.5, "Cl": 32.8}}, "structure": {"cell": {"a": 6.414, "b": 6.007, "c": 8.331, "beta": 103.99}, "sites": [["K", "2e", 0.0031, 0.25, 0.2756], ["Zn", "2e", 0.4917, 0.25, 0.6681], ["B", "2e", 0.7196, 0.25, 0.9087], ["H", "2e", 0.6386, 0.25, 0.0247], ["H", "2e", 0.9125, 0.25, 0.9356], ["H", "4f", 0.3414, 0.5761, 0.1722], ["Cl", "2e", 0.1441, 0.25, 0.6645], ["Cl", "2e", 0.5571, 0.25, 0.4162]], "relaxed_in": "r²SCAN", "starting_structure": "a calculated one from the Materials Project"}, "ground_state": {"method": "r²SCAN", "program": "our DFT code", "energy_above_hull_meV_per_atom": 25, "magnetic_order": "none"}, "notes_on_the_results": {"notes": ["The basins leave out 3% of the cell, where the density is under 0.001 electrons per bohr³."]}, "run_times": {"this_property": ["Our DFT code, r²SCAN single point with Bader charges (18 atoms, 120 k-points): 7 s on 16 vCPUs (AMD EPYC)."]}}